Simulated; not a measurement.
{"material": "amorphous Si₅₈H₃₇O₅ at 1.886 g/cm³", "family": "covalent amorphous films", "design": {"base": "Si", "second": "O", "second_percent": 5, "third": "H", "third_percent": 37, "fourth": null, "fourth_percent": 0, "packing": 88}, "nominal_atomic_percent": {"H": 37.0, "O": 5.0, "Si": 58.0}, "method": "One cell of this glass, which learned potentials quenched from the melt and DFT then relaxed. One cell's values scatter about the glass's. Springs hindered gas molecules from forming while it was hot, and O from bonding to C or H. The density is an input. So fast a quench leaves far more dangling bonds than a real film has, and the composition may really crystallise or unmix. VASP then calculated the cells in r²SCAN+rVV10 at one k-point, without spin. A cell counts as relaxed if no force is over 0.15 eV/Å. A learned potential proposes how the ions follow a strain or a field, and directions in which it slides are pinned. That can leave one cell's modulus a fifth too high. The moduli are Voigt's averages, an upper bound. Neighbours are counted within 0.4 Å of the sum of their covalent radii but not across four-membered rings, and their means are over the atoms other than hydrogen. The mean bond length averages each kind of bond's median, and leaves out bonds to hydrogen. The formation energy is from the elements' crystals and molecules, whose runs had their own cutoff and k-meshes, with no correction. The electrons' responses are plain r²SCAN's. The spectrum is of independent electrons on a finer mesh, with the empty bands raised by HSE06's shift. The index is at 633 nm, from ε∞ in a finite field, with that spectrum's dispersion. A defect's absorption can pull a cell's index below √ε∞.", "check_against_measurements": {"summary": "Against measurements on deposited films, at their measured densities, this method's mean error, and its root-mean-square error in a change, were: Young's modulus 15% high and 31% (9 cases, and 4 with no value); index 31% high and 76% (10 cases, and 7 with no value); dielectric constant κ 4% low and 23% (13 cases, and 1 with no value). Over amorphous materials of all sorts, they were 1% high and 2% for 50 bond lengths, and 1% high and 13% for 53 coordination numbers. The index did no better than predicting no change. No formation energy or thermal conductivity was compared.", "properties": {"Young's modulus": {"bar": "missed, with an error in a change of 31%, against a bar of 22% and 143% for predicting no change", "least_change_taken_as_resolved": "37%"}, "dielectric constant κ": {"bar": "missed, with an error in a change of 23%, against a bar of 15% and 40% for predicting no change", "least_change_taken_as_resolved": "27%"}, "mean bond length": {"bar": "missed, with an error in a change of 2.7% among films, against a bar of 2% and 22% for predicting no change", "least_change_taken_as_resolved": "4%"}, "mean coordination number": {"bar": "missed, with an error in a change of 13% (15% among films), against a bar of 10% and 69% for predicting no change", "least_change_taken_as_resolved": "17%"}}, "failed": {"refractive index": "an error in a change of 76%, against a bar of 3.5% and 18% for predicting no change"}}, "atoms_in_the_cell": {"H": 50, "O": 7, "Si": 78}, "density_g_per_cm3": 1.886, "youngs_modulus_gpa": 60.331, "mean_coordination": 3.824, "mean_bond_length_angstrom": 2.275, "formation_energy_ev_per_atom": -0.049, "pressure_gpa": 1.034, "bulk_modulus_gpa": 38.235, "shear_modulus_gpa": 24.386, "hse06_gap_between_levels_at_gamma_ev": 1.23, "failures": ["It gave no response to a field. Its ε∞ was very uneven or far too large, as a level in the gap can make it, and is left out."], "structure_from_the_learned_potential": {"cubic_cell_side_angstrom": 12.748, "positions_angstrom": {"H": [[3.874, 10.865, 11.377], [8.677, 9.421, 5.757], [4.593, 5.368, 1.829], [1.325, 12.415, 0.941], [3.236, 6.22, 11.916], [2.924, 8.668, 6.765], [11.834, 0.072, 2.276], [8.776, 1.177, 1.229], [3.817, 3.892, 3.565], [5.248, 9.972, 7.451], [0.637, 5.789, 2.81], [3.373, 5.664, 6.937], [7.696, 4.559, 4.239], [1.344, 7.741, 8.119], [12.697, 0.295, 11.785], [11.559, 8.661, 9.021], [12.356, 7.996, 3.234], [2.593, 4.396, 5.176], [3.206, 7.765, 2.038], [5.242, 11.263, 3.057], [1.306, 1.046, 9.466], [3.172, 12.351, 9.758], [10.719, 0.019, 0.607], [5.003, 4.248, 12.449], [0.545, 7.339, 0.857], [4.484, 1.218, 11.071], [5.569, 6.789, 10.896], [3.127, 10.172, 1.803], [1.52, 5.406, 8.269], [7.361, 1.503, 11.324], [0.033, 3.993, 1.072], [4.691, 12.13, 5.567], [10.295, 6.41, 1.937], [6.492, 5.175, 9.747], [7.774, 6.265, 5.896], [1.24, 11.626, 3.393], [0.461, 9.867, 2.07], [5.867, 7.237, 8.691], [6.088, 3.412, 3.586], [12.499, 10.911, 0.112], [3.571, 0.326, 7.716], [4.766, 8.023, 4.804], [5.422, 12.091, 12.636], [1.66, 9.021, 3.975], [2.975, 7.633, 9.839], [2.562, 8.791, 12.693], [3.68, 10.361, 4.289], [4.141, 12.463, 1.74], [3.453, 10.317, 8.389], [1.1, 7.586, 5.746]], "O": [[2.114, 2.194, 2.112], [4.531, 1.458, 3.485], [4.299, 2.076, 0.85], [0.949, 5.239, 11.405], [2.626, 4.076, 0.269], [6.428, 0.91, 1.751], [1.995, 1.689, 12.278]], "Si": [[7.115, 2.738, 10.502], [5.644, 8.973, 0.326], [10.746, 7.636, 6.353], [7.798, 7.553, 3.533], [7.65, 1.928, 2.189], [4.791, 2.954, 4.149], [10.45, 2.87, 12.047], [6.447, 10.578, 3.58], [9.899, 10.751, 3.308], [0.893, 10.154, 10.008], [12.237, 7.708, 12.615], [8.46, 5.285, 3.186], [6.158, 8.568, 4.899], [9.649, 10.801, 8.136], [4.822, 2.212, 10.017], [1.331, 0.182, 12.301], [5.578, 5.122, 0.746], [1.536, 7.938, 9.573], [7.294, 9.211, 1.92], [1.607, 12.524, 4.534], [11.483, 3.329, 1.366], [10.36, 1.638, 8.579], [11.403, 5.337, 9.292], [8.078, 2.02, 8.464], [11.427, 9.367, 7.683], [8.213, 1.628, 4.458], [0.077, 6.493, 10.744], [10.628, 4.327, 3.376], [3.46, 8.902, 1.121], [10.452, 2.199, 4.453], [8.549, 6.536, 11.888], [10.767, 12.306, 9.538], [12.723, 6.615, 5.82], [12.568, 12.302, 6.093], [1.321, 1.831, 3.493], [3.11, 3.745, 9.684], [6.956, 11.369, 10.016], [11.428, 1.594, 6.5], [7.814, 9.47, 8.977], [12.696, 5.218, 4.002], [8.484, 4.17, 11.886], [0.52, 10.752, 7.746], [11.885, 1.481, 2.765], [9.856, 9.852, 11.618], [10.123, 7.334, 0.775], [4.153, 4.703, 7.76], [2.689, 10.084, 7.139], [2.53, 4.949, 11.631], [6.59, 9.511, 6.991], [9.701, 6.532, 8.228], [1.371, 3.597, 4.943], [7.586, 4.115, 1.321], [9.5, 8.762, 4.694], [7.947, 11.397, 6.637], [11.606, 3.087, 9.962], [6.253, 6.94, 12.202], [7.48, 3.092, 6.467], [4.821, 1.123, 7.908], [3.442, 11.356, 5.353], [5.502, 10.906, 11.755], [9.451, 9.54, 1.189], [6.08, 5.782, 8.458], [8.14, 11.982, 4.398], [2.743, 2.533, 0.688], [2.49, 11.574, 10.809], [9.079, 7.96, 10.126], [9.659, 0.716, 12.593], [0.49, 2.941, 6.969], [6.852, 0.055, 8.143], [0.209, 5.157, 7.603], [7.925, 5.385, 7.089], [8.998, 11.919, 11.002], [4.823, 0.988, 1.952], [1.116, 2.505, 9.195], [0.316, 9.285, 3.423], [11.671, 10.623, 4.697], [5.105, 2.952, 6.469], [12.164, 9.904, 11.813]]}}, "structure_relaxed_by_dft": {"cubic_cell_side_angstrom": 12.748, "positions_angstrom": {"H": [[3.764, 10.556, 11.37], [8.502, 9.267, 5.81], [4.558, 5.345, 1.725], [1.453, 12.349, 0.939], [3.264, 6.234, 11.87], [2.878, 8.729, 6.718], [11.811, 12.74, 2.321], [8.96, 1.245, 1.615], [3.764, 3.88, 3.526], [5.238, 9.887, 7.502], [0.586, 5.845, 2.782], [3.368, 5.734, 6.966], [7.723, 4.478, 4.25], [1.27, 7.784, 8.043], [0.124, 0.257, 11.736], [11.574, 8.69, 8.852], [12.326, 8.124, 3.337], [2.539, 4.459, 5.118], [3.254, 7.771, 2.11], [5.275, 11.24, 3.042], [1.33, 1.05, 9.385], [3.341, 12.227, 9.785], [10.935, 12.583, 0.334], [5.038, 4.273, 12.31], [0.568, 7.526, 0.832], [4.468, 1.204, 11.048], [5.645, 6.823, 10.892], [3.157, 10.192, 1.836], [1.543, 5.444, 8.258], [7.38, 1.446, 11.282], [0.017, 3.929, 1.039], [4.849, 12.112, 5.62], [10.378, 6.382, 1.942], [6.499, 5.114, 9.774], [7.67, 6.271, 5.896], [1.378, 11.683, 3.446], [0.333, 10.105, 2.269], [5.913, 7.192, 8.691], [6.075, 3.575, 3.656], [12.506, 10.945, 0.089], [3.522, 0.378, 7.714], [4.631, 8.127, 4.853], [5.155, 12.089, 12.517], [1.682, 9.097, 3.991], [2.916, 7.707, 9.784], [2.608, 8.761, 12.733], [3.725, 10.419, 4.295], [4.159, 12.508, 1.736], [3.467, 10.34, 8.387], [1.001, 7.657, 5.7]], "O": [[2.114, 2.239, 2.073], [4.657, 1.493, 3.483], [4.373, 2.146, 0.894], [0.938, 5.287, 11.394], [2.63, 4.069, 0.205], [6.497, 0.836, 1.703], [2.149, 1.621, 12.27]], "Si": [[7.113, 2.713, 10.504], [5.691, 8.982, 0.37], [10.631, 7.564, 6.353], [7.639, 7.464, 3.526], [7.715, 1.855, 2.195], [4.79, 3.009, 4.13], [10.474, 2.815, 12.001], [6.471, 10.574, 3.606], [9.947, 10.6, 3.567], [0.833, 10.161, 9.959], [12.225, 7.792, 12.595], [8.408, 5.233, 3.16], [6.061, 8.567, 4.906], [9.637, 10.719, 8.228], [4.819, 2.226, 10.029], [1.491, 0.116, 12.294], [5.577, 5.09, 0.678], [1.467, 7.961, 9.5], [7.363, 9.208, 1.957], [1.75, 12.632, 4.542], [11.482, 3.237, 1.36], [10.341, 1.664, 8.598], [11.4, 5.356, 9.284], [8.061, 2.042, 8.463], [11.403, 9.433, 7.454], [8.198, 1.631, 4.499], [0.053, 6.539, 10.741], [10.594, 4.309, 3.331], [3.492, 8.902, 1.178], [10.45, 2.199, 4.464], [8.62, 6.491, 11.904], [10.426, 12.38, 9.752], [12.657, 6.652, 5.805], [12.701, 12.457, 6.067], [1.335, 1.87, 3.461], [3.104, 3.76, 9.668], [6.774, 11.29, 9.913], [11.428, 1.635, 6.52], [7.794, 9.381, 9.006], [12.635, 5.264, 3.964], [8.483, 4.109, 11.909], [0.534, 10.823, 7.687], [11.876, 1.404, 2.794], [9.782, 9.848, 11.657], [10.151, 7.343, 0.818], [4.125, 4.733, 7.765], [2.713, 10.15, 7.116], [2.522, 4.979, 11.594], [6.585, 9.469, 7.005], [9.666, 6.46, 8.21], [1.315, 3.656, 4.896], [7.539, 4.034, 1.326], [9.31, 8.619, 4.714], [7.931, 11.389, 6.711], [11.638, 3.124, 9.949], [6.316, 6.947, 12.21], [7.427, 3.064, 6.451], [4.777, 1.162, 7.906], [3.552, 11.429, 5.364], [5.435, 10.865, 11.728], [9.537, 9.56, 1.281], [6.093, 5.73, 8.482], [8.167, 11.963, 4.474], [2.807, 2.547, 0.67], [2.555, 11.454, 10.772], [9.136, 7.922, 10.137], [10.162, 0.476, 11.988], [0.459, 3.035, 6.951], [6.806, 0.088, 8.132], [0.216, 5.238, 7.604], [7.89, 5.35, 7.055], [8.568, 11.797, 11.264], [4.902, 1.004, 1.946], [1.126, 2.514, 9.145], [0.286, 9.416, 3.589], [11.675, 10.581, 5.104], [5.04, 2.985, 6.459], [12.099, 9.986, 11.771]]}}, "run_times": ["melt and quenches on learned NEPs in LAMMPS, and an anneal on PET-MAD-S 1.6, 6 runs (134 to 136 atoms): 5,579 to 7,730 s each on 4 vCPUs (AMD EPYC).", "r²SCAN+rVV10 relaxation in VASP, 6 runs (134 to 136 atoms): 1,006 to 2,780 s each on 16 vCPUs (AMD EPYC, Intel Xeon).", "r²SCAN response to a field in VASP, 3 runs (135 to 136 atoms): 1,773 to 4,320 s each on 16 vCPUs (AMD EPYC).", "r²SCAN+rVV10 force constants in VASP, 3 runs (135 to 136 atoms): 1,512 to 2,163 s each on 16 vCPUs (AMD EPYC).", "r²SCAN+rVV10 elastic constants in VASP, 6 runs (134 to 136 atoms): 1,696 to 3,259 s each on 16 vCPUs (AMD EPYC, Intel Xeon).", "HSE06 levels in VASP, 4 runs (134 to 136 atoms): 265 to 358 s each on 16 vCPUs (AMD EPYC).", "r²SCAN optical spectrum in VASP, 4 runs (134 to 136 atoms): 1,056 to 2,098 s each on 16 vCPUs (AMD EPYC, Intel Xeon).", "r²SCAN response to a field in VASP (again, by damped steps, as the Born charges had missed their sum rule) (136 atoms): 13,735 s on 16 vCPUs (AMD EPYC).", "r²SCAN response to a field in VASP, with no result: 312 s on 16 vCPUs (AMD EPYC)."]}